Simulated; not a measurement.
{"compound": "Al2(C2H6NO)2(Et)4", "formula": "C12H32Al2N2O2", "g_per_mol": 290.4, "ligands_with_charges_guessed_from_their_bond_lengths": {"C2H6NO": "NCC[O-], bound by 1 N and 1 O to 2 metal atoms", "Et": "C[CH2-], bound by 1 C"}, "crystal": "The start is a measured structure (at 150 K, Schwarz et al., 2010, doi:10.1021/om901070g; COD 4067685). As it's used here, it's in P2_1/c and is made of molecules, with 2 C12H32Al2N2O2 in a primitive cell.", "method": "Plane-wave PAW DFT in VASP 6.6.1, at 520 eV, without spin–orbit coupling. rev-vdW-DF2 relaxed the crystal, with its cell and in its starting symmetry unless a mode at Γ proved clearly unstable, and the free molecule. r²SCAN-D4, r²SCAN+rVV10 and, in all but the dearest crystals, PBE0-D4 are single points on those structures. The compound is taken to stay this crystal and to evaporate whole: melting, other crystal forms, the loss of a ligand and decomposition weren't calculated, so a value doesn't show that it can be sublimed. Each molecule is in a cube that keeps it over 9 Å from its images, with a dipole correction. The crystal's k-mesh is 3×2×2 for its energies, in a primitive cell of 6.5×9.8×13.0 Å. PBE0's exact exchange is cut off at 7 Å in both phases. No other size of molecule was tried in the vapour. Every method shares rev-vdW-DF2's harmonic vibrations. The crystal has no thermal expansion or disorder, which overstates the entropy of sublimation and the pressure. The gas is ideal, with one conformer and any mirror image. Above its melting point the real pressure is the liquid's, which is lower. The vibrations come from finite differences, of 0.015 Å in the gas and 0.015 Å in the crystal, in a cell of 200 atoms at one k-point, with Phonopy and no dipole–dipole correction. Imaginary modes count as real, and none as under 8 cm⁻¹. By our own approximation, each group that can turn has a weak further spring, so that its entropy tends to a free rotor's and doesn't grow without limit.", "known_errors": ["In a check against measurements, rev-vdW-DF2 met our marks for enthalpies and temperatures, but missed our mark for changes between like compounds. They're mostly halides, carbonyls, cyclopentadienyls and β-diketonates, with no amide or alkoxide. Some vibrations, single points and gases' shapes were redone after its first scores.", "On 69 measured crystals the enthalpy's mean error was 13% in rev-vdW-DF2, 13% in r²SCAN-D4, 19% in r²SCAN+rVV10 and 11% in PBE0-D4, with biases of +8%, +3%, +17% and +3%. Part of that is the measurements', as two of one compound differ by 13% on average, in the 39 that have several. In rev-vdW-DF2 the change between 92 like pairs was off by 14 kJ/mol (81% of its mean size), with the right sign in 40 of the 53 changes of 10 kJ/mol or more.", "On 29, the kelvins at which a measured pressure is reached were off by 8%, 12%, 8% and 12%, in that order of methods, and the pressures by a mean 1.0, 1.6, 1.0 and 1.7 powers of ten. For the 16 metal-organics, hypothetical packings included, log10 of the calculated pressure over the measured one averaged +1.2, +1.9, +0.1 and +2.4, and 9 M(acac)3's entropies of sublimation were 12 to 20% too high, which r²SCAN+rVV10's high enthalpies offset.", "Hypothetical packings were off by 24% in 25 enthalpies and 15% in 6 temperatures, in rev-vdW-DF2. The worst temperature, ZrBr4's, was off by -44%.", "A second DFT program, our DFT code, repeated 44 early crystals' static energies on the same structures. It differed by a mean 1.5% in r²SCAN+rVV10, but was always lower in rev-vdW-DF2: by 4 to 7% for compounds with carbon, and by up to 18% for halides.", "In small crystals, 680 eV (six tested) or finer grids (five) moved the static energies by 0.6% at most. Another 3 Å on the least vacuum and the mesh's least repeat (eleven) moved them by up to 0.3%, or 2% in SbI3. A larger cell for the vibrations moved six crystals' entropies by up to 1.6%, and their lowest optical modes by up to 7%, but in 39 whose first cell had forces of over 0.04 eV/Å it moved the entropy by up to 6%, and in 17 of those a low mode by 10 to 58%. ", "For a random 30 early molecules of over 35 atoms, a longer search of the gas's shapes, from another seed, gained at most 0.6 kJ/mol (0.3% of the static energy). "], "spin": {"net_unpaired_electrons": "0", "about": "No other spin of the crystal's own molecule was calculated. The monomer's spin was chosen separately."}, "sublimation": [{"change": "Al2(C2H6NO)2(Et)4, crystal → Al2(C2H6NO)2(Et)4, gas", "static_energy_kJ_per_mol": {"rev-vdW-DF2": 152.9, "r²SCAN-D4": 146.8, "r²SCAN+rVV10": 162.4, "PBE0-D4": 135.0, "range": "27.4 kJ/mol, 18% of their mean size"}, "enthalpy_at_298_K_kJ_per_mol": {"rev-vdW-DF2": 148.3, "r²SCAN-D4": 142.2, "r²SCAN+rVV10": 157.8, "PBE0-D4": 130.4, "range": "27.4 kJ/mol, 19% of their mean size"}, "entropy_at_298_K_and_1_bar_J_per_mol_K": 261, "zero_point_change_kJ_per_mol": -5.8}, {"change": "1/2 Al2(C2H6NO)2(Et)4, crystal → AlC6H16NO (the monomer), gas", "static_energy_kJ_per_mol": {"rev-vdW-DF2": 152.8, "r²SCAN-D4": 154.8, "r²SCAN+rVV10": 164.3, "PBE0-D4": 146.4, "range": "17.9 kJ/mol, 12% of their mean size"}, "enthalpy_at_298_K_kJ_per_mol": {"rev-vdW-DF2": 147.5, "r²SCAN-D4": 149.5, "r²SCAN+rVV10": 159.0, "PBE0-D4": 141.1, "range": "17.9 kJ/mol, 12% of their mean size"}, "entropy_at_298_K_and_1_bar_J_per_mol_K": 239, "zero_point_change_kJ_per_mol": -6.0}], "vapour_pressure_over_the_crystal": {"°C": [25, 150, 200, 250], "log10_Pa": {"r²SCAN-D4": [-6.3, 1.1, 2.9, 4.4], "r²SCAN+rVV10": [-9.0, -0.9, 1.2, 2.8], "PBE0-D4": [-4.2, 2.5, 4.2, 5.5]}, "K_at_which_it_is_133_Pa_(1_Torr)": {"rev-vdW-DF2": 470, "r²SCAN-D4": 451, "r²SCAN+rVV10": 501, "PBE0-D4": 413, "range": "88 K, 19% of their mean size"}, "share_of_the_molecules_there": {"Al2(C2H6NO)2(Et)4": {"rev-vdW-DF2": 0.92, "r²SCAN-D4": 0.99, "r²SCAN+rVV10": 0.95, "PBE0-D4": 1.0}, "AlC6H16NO (the monomer)": {"rev-vdW-DF2": 0.082, "r²SCAN-D4": 0.01, "r²SCAN+rVV10": 0.051, "PBE0-D4": 0.0033}}}, "parts_of_the_first_static_energy_kJ_per_mol": {"parting_the_rigid_molecules_in_rev-vdW-DF2": 168.4, "their_relaxing_in_the_gas_in_rev-vdW-DF2": -15.5, "the_D4_term_of_r²SCAN-D4": 71.0, "the_D4_term_of_PBE0-D4": 113.7}, "in_rev-vdW-DF2": {"mean_bonds_Å": {"measured": {"Al–O": 1.892, "Al–C": 1.996, "Al–N": 2.151}, "relaxed_crystal": {"Al–O": 1.91, "Al–C": 2.011, "Al–N": 2.154}, "gas": {"Al–O": 1.91, "Al–C": 1.999, "Al–N": 2.25}}, "crystal": {"density_g_per_cm3": 1.166, "short_contacts_between_molecules_Å": {"C···H": 2.47, "H···H": 2.12, "N···C": 3.42}, "lowest_optical_modes_at_Γ_cm-1": "40 43 50 51 52 55 63 64 68 73 73 74", "space_group": "P2_1/c", "hall_symbol": "-P 2ybc", "cell_Å_and_degrees": [6.469, 9.836, 14.089, 90.0, 112.695, 90.0], "fractional_sites": "Al 0.0592 0.4085 0.0937; O 0.8487 0.4291 0.9590; N 0.8316 0.2454 0.0868; C 0.0648 0.3912 0.3073; C 0.3238 0.1404 0.1219; C 0.6578 0.3441 0.9177; C 0.7138 0.2101 0.9768; C 0.0381 0.4918 0.2197; C 0.3311 0.2954 0.1115; H 0.0891 0.4398 0.3819; H 0.2099 0.3229 0.3225; H 0.9170 0.3244 0.2888; H 0.4798 0.0875 0.1282; H 0.1886 0.0956 0.0546; H 0.2912 0.1101 0.1904; H 0.6146 0.3262 0.8349; H 0.5113 0.3934 0.9261; H 0.8304 0.1515 0.9528; H 0.5621 0.1482 0.9619; H 0.1736 0.5687 0.2467; H 0.8802 0.5503 0.1997; H 0.3680 0.3209 0.0429; H 0.4721 0.3389 0.1784; H 0.7157 0.2791 0.1151; H 0.9065 0.1618 0.1300"}, "gas": {"Al2(C2H6NO)2(Et)4": {"search": "The learned potential OrbMol-v2 relaxed 72 shaken starts, with any groups turned, and no other isomer tried. DFT relaxed the shape that it has in the crystal's start, and the potential's lowest. The second ended lower, by 4.7 kJ/mol.", "ligand_atoms_at_bonding_distance": "Al has 2 C and 1 N and 2 O (×2)", "dipole_D": 0.0, "symmetry_within_0.3_Å": {"symmetry_number": 1}, "lowest_modes_cm-1": "33 35 47 51 63 64 75 80 100 111 117 125", "structure_Å": "Al -0.167 0.354 1.461; Al 0.167 -0.354 -1.461; O -0.667 0.923 -0.255; O 0.667 -0.923 0.255; N -1.428 2.159 1.921; N 1.428 -2.159 -1.921; C 2.722 0.443 2.371; C -2.564 -1.407 1.672; C -2.722 -0.443 -2.371; C 2.564 1.407 -1.672; C -1.208 2.210 -0.478; C 1.208 -2.210 0.478; C -2.155 2.507 0.680; C 2.155 -2.507 -0.680; C 1.417 1.251 2.290; C -1.352 -0.895 2.473; C -1.417 -1.251 -2.290; C 1.352 0.895 -2.473; H 2.592 -0.471 2.977; H 3.559 1.005 2.823; H 3.053 0.122 1.369; H -3.178 -2.141 2.224; H -2.251 -1.890 0.730; H -3.241 -0.584 1.382; H -3.559 -1.005 -2.823; H -3.053 -0.122 -1.369; H -2.592 0.471 -2.977; H 2.251 1.890 -0.730; H 3.241 0.584 -1.382; H 3.178 2.141 -2.224; H -1.749 2.246 -1.438; H -0.397 2.967 -0.517; H 1.749 -2.246 1.438; H 0.397 -2.967 0.517; H -3.029 1.842 0.609; H -2.506 3.554 0.656; H 3.029 -1.842 -0.609; H 2.506 -3.554 -0.656; H 1.618 2.191 1.732; H 1.138 1.586 3.311; H -0.750 -1.767 2.802; H -1.705 -0.436 3.418; H -1.618 -2.191 -1.732; H -1.138 -1.586 -3.311; H 0.750 1.767 -2.802; H 1.705 0.436 -3.418; H -0.793 2.912 2.202; H -2.065 1.987 2.701; H 0.793 -2.912 -2.202; H 2.065 -1.987 -2.701"}, "AlC6H16NO (the monomer)": {"search": "The learned potential OrbMol-v2 relaxed 40 shaken starts, with its groups turned and its ligands swung about the metal. DFT relaxed the shape that it has in the crystal's start, and the potential's lowest. The second ended lower, by 1.5 kJ/mol.", "net_unpaired_electrons": 0, "ligand_atoms_at_bonding_distance": "Al has 2 C and 1 N and 1 O", "dipole_D": 4.69, "symmetry_within_0.3_Å": {"symmetry_number": 1, "is_chiral": true}, "lowest_modes_cm-1": "39 46 72 86 110 127 143 212 234 239 260 302", "structure_Å": "Al 0.128 0.300 -0.562; O -1.188 0.729 0.553; N 0.653 -1.175 0.812; C 2.079 2.062 0.827; C -1.375 -1.833 -1.999; C -1.132 0.133 1.820; C -0.558 -1.284 1.687; C 1.675 1.541 -0.564; C -0.432 -0.636 -2.216; H 2.905 2.794 0.794; H 2.421 1.249 1.495; H 1.231 2.550 1.335; H -1.702 -2.304 -2.942; H -2.285 -1.533 -1.454; H -0.897 -2.633 -1.404; H -2.138 0.071 2.277; H -0.495 0.720 2.521; H -1.278 -1.922 1.155; H -0.319 -1.741 2.662; H 2.547 1.066 -1.055; H 1.429 2.403 -1.212; H -0.930 0.099 -2.877; H 0.461 -0.961 -2.784; H 1.459 -0.852 1.359; H 0.906 -2.083 0.414"}}}, "run_times": ["r²SCAN single point on a molecule, to choose its spin, in VASP, 2 runs (25 to 50 atoms): 68 to 112 s each on 16 vCPUs (AMD EPYC, Intel Xeon).", "rev-vdW-DF2 relaxation of a crystal and its cell in VASP (100 atoms): 751 s on 16 vCPUs (AMD EPYC).", "rev-vdW-DF2 force constants of a crystal by finite differences in VASP, 2 runs (200 atoms): 5,258 to 6,202 s each on 16 vCPUs (AMD EPYC, Intel Xeon).", "phonons and free energies from the force constants, in Phonopy (100 atoms): 5 s on 4 vCPUs (AMD EPYC).", "single points on a crystal, up to r²SCAN+rVV10, in VASP (100 atoms): 288 s on 16 vCPUs (AMD EPYC).", "single points on a crystal, up to PBE0, in VASP (100 atoms): 2,307 s on 16 vCPUs (AMD EPYC).", "rev-vdW-DF2 single point on a molecule in its crystal's shape, in VASP (50 atoms): 151 s on 16 vCPUs (AMD EPYC).", "a search of a molecule's shapes, with the learned potential OrbMol-v2, 3 runs (25 to 50 atoms): 73 to 217 s each on 8 vCPUs (AMD EPYC, Intel Xeon).", "rev-vdW-DF2 relaxation of a molecule in VASP, 4 runs (25 to 50 atoms): 310 to 728 s each on 16 vCPUs (AMD EPYC, Intel Xeon).", "rev-vdW-DF2 force constants of a molecule by finite differences in VASP, 7 runs (25 to 50 atoms): 1,412 to 2,073 s each on 16 vCPUs (AMD EPYC, Intel Xeon).", "single points on a molecule, up to r²SCAN+rVV10, in VASP, 2 runs (25 to 50 atoms): 203 to 278 s each on 16 vCPUs (AMD EPYC, Intel Xeon).", "single points on a molecule, up to PBE0, in VASP, 2 runs (25 to 50 atoms): 66 to 182 s each on 16 vCPUs (AMD EPYC)."]}